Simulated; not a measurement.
{"formula": "CeTe4Br6", "space_group": "C2/m", "property": "electric field gradients and quadrupole couplings", "method": {"name": "r²SCAN+rVV10", "program": "dft", "known_error": "In our tests on 74 crystals, 83 quadrupole couplings of various elements lay typically 10% from the measured ones, and within 25% four times in five, though small ones can be far off."}, "notes": ["The gradients are for atoms at rest. Vzz is the tensor's principal value of largest size. A coupling is the size of eQVzz/h, for the isotope's tabulated quadrupole moment Q (Stone, IAEA, INDC(NDS)-0833, 2021). A site's number counts its element's sites in the structure's order.", "Spin–orbit coupling is left out, which can move the gradients at and beside Ce and Te. In our tests it moved some heavy elements' by next to nothing, and Bi's in Bi₂Se₃ by over half.", "The remaining notes are on the crystal's structure and ground state.", "r²SCAN leaves the 4f electron of trivalent Ce at the Fermi level, which can make an insulator a metal. A partly filled 4f shell has several states in r²SCAN, and a calculation can end in one that is up to 0.1 eV per atom above the lowest."], "caution": "Some of these results are doubtful; see the notes after them.", "structure": {"cell": {"a": 11.818, "b": 10.281, "c": 7.03, "beta": 108.33}, "sites": [["Ce", "2a", 0, 0, 0], ["Te", "4h", 0, 0.3121, 0.5], ["Te", "4i", 0.4213, 0, 0.6972], ["Br", "4i", 0.1285, 0, 0.7347], ["Br", "8j", 0.1549, 0.1927, 0.217]], "relaxed_in": "r²SCAN+rVV10", "starting_structure": "a calculated one from the Alexandria database"}, "values": {"sites": {"Ce": {"Vzz_1e21_V_per_m2": -3.8, "asymmetry": 0.58}, "Te1": {"Vzz_1e21_V_per_m2": -43.8, "asymmetry": 0.62}, "Te2": {"Vzz_1e21_V_per_m2": -39.6, "asymmetry": 0.72}, "Br1": {"Vzz_1e21_V_per_m2": 8.1, "asymmetry": 0.36, "Vzz_axis": "towards a neighbouring Ce", "isotope": "79Br", "quadrupole_coupling_size_MHz": 60.5, "highest_NQR_line_MHz": 30.9}, "Br2": {"Vzz_1e21_V_per_m2": 8.25, "asymmetry": 0.99, "isotope": "79Br", "quadrupole_coupling_size_MHz": 61.6, "highest_NQR_line_MHz": 35.5}}}, "ground_state": {"method": "r²SCAN+rVV10", "program": "dft", "energy_above_hull_meV_per_atom": 68, "magnetic_order": "none"}, "notes_on_the_results": {"notes": ["By Löwdin's projections, Br1's p orbital along the axis of Vzz holds 1.70 electrons, and the two across it 1.82 each on average; Br2's p orbital along the axis of Vzz holds 1.73 electrons, and the two across it 1.83 each on average. These counts move charge from anions to cations, so they compare only between sites with like neighbours, and to about 0.03 electron. In our tests an imbalance of under 0.2 electron followed the gradient poorly.", "Where the asymmetry is near 1, Vzz's sign and axis say little.", "The remaining notes are on the crystal's structure and ground state.", "The crystal's relaxation began in space group P-1 with 11 atoms in the primitive cell, and ended within 0.03 Å of the higher symmetry of space group C2/m.", "In our tests on crystals of molecules, so narrow a gap in r²SCAN+rVV10 was typically 25 to 40% narrower than HSE06's, which may itself be too narrow.", "Its Ce comes out tetravalent, with no moment, which is doubtful in a compound without N, O, F or Cl: in our tests Ce was trivalent in all 30 such compounds that had a gap and a measured structure, though most of their formulas ask for that. So the real crystal, if it exists, may have moments on Ce, and then a narrower gap or none, whatever the method's usual error."]}, "run_times": {"this_property": ["r²SCAN+rVV10 single point with electric field gradients (11 atoms, 96 k-points): 30 s on 16 vCPUs (Intel Xeon).", "r²SCAN+rVV10 single point (11 atoms, 96 k-points): 14 s on 16 vCPUs (AMD EPYC).", "Together these used 12 vCPU-minutes."]}}